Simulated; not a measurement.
{"material": "amorphous In₁₄Te₈₆", "nominal_atomic_percent": {"In": 14.0, "Te": 86.0}, "how_its_cells_were_made": "A learned potential (a NEP) cooled 6 melts of about 100 atoms (starting temperature 1200 K) at 0.7 K/ps, under 0.3 GPa, and another, PET-MAD, annealed them. VASP, in r²SCAN+rVV10 without spin, then relaxed each glass's atoms and volume at 0 K. The melts were cooled under a load, which was chosen to bring six trial glasses near their measured densities. So fast a quench leaves more disorder than a real glass has, and the composition may really crystallise or unmix.", "cells": 6, "density": {"method": "The volume that VASP's r²SCAN+rVV10 gave after the learned potential's quench.", "known_error": "It was about 4% under the measured density in 32 chalcogenide glasses and films.", "g_per_cm3": 5.8}, "thermal_conductivity": {"method": "Calculated by the harmonic theory of Allen and Feldman, in r²SCAN+rVV10 without spin, by our plane-wave PAW DFT code. That relaxed each cell's atoms again at its volume, to 0.003 eV/Å, and found its force constants by perturbation theory, at 300 eV and Γ. They were interpolated to 4×4×4 wavevectors, with the long-ranged forces of the Born charges. Those forces are left out in cells 1, 2, 5 and 6, where the filled and empty levels at that k-point, which may be a defect's, lie within 0.5 eV, and the levels there are smeared by 0.05 eV. A mode's diffusivity sums its couplings to the others by the heat flux, and we gave that sum's delta function a Gaussian's standard deviation of 0.25 to 0.27 meV, which is four spacings of the lower half of the modes. The modes have Bose–Einstein statistics, and the structure is frozen at every temperature. Anharmonicity, the long free paths of sound waves, any electrons' heat and a film's interfaces are left out.", "known_error": "It usually reads low, and it failed its check on changes. For about 35 chalcogenide glasses and films at room temperature, it gave a median of about 0.75 of the measured value, and 0.6 to 1.15 for eight in ten. Most bulk selenides read about 0.7, as did Ge₂Sb₂Te₅, the best-measured film, while one laboratory's films and two Te-rich glasses mostly read high. It followed the changes among bulk Ge–Ga–Se glasses, but among like tellurides it did worse than assuming none. Other temperatures are unchecked, and many such glasses soften or crystallise below 600 K.", "numerical_tests": "In tests on about ten chalcogenide cells, another k-point moved the value at 300 K by up to 4%, and the recommended 500 eV by about 1% at most. Leaving out the Born charges' forces lowered it by 2 to 6%. VASP's force constants, with our own sum, gave 7% more in one cell. Twice the atoms moved GeSe₂'s by −1 ± 3%.", "cautions": ["Some of these results are doubtful; see the notes after them."], "at_300_k_w_per_m_k": 0.14, "its_standard_error_over_the_cells": 0.003, "by_cell_at_300_k_w_per_m_k": {"1": 0.146, "2": 0.139, "3": 0.148, "4": 0.132, "5": 0.142, "6": 0.134}, "thermal_diffusivity_at_300_k_mm2_per_s": 0.124, "by_temperature_w_per_m_k": {"100 K": 0.132, "150 K": 0.137, "200 K": 0.139, "250 K": 0.139, "300 K": 0.14, "400 K": 0.14, "500 K": 0.141, "600 K": 0.141}, "notes_on_the_results": {"cautions": ["In cells 3 and 6, some interpolated modes away from Γ are imaginary, and are left out."]}}, "minimum_thermal_conductivity": {"method": "Cahill and Pohl's formula, for comparison, with the speeds of sound from Voigt's averages of VASP's r²SCAN+rVV10 elastic constants. For those a learned potential proposed how the ions follow a strain.", "known_error": "It reads high. For about 35 chalcogenides, the value at 300 K was a median 1.3 times the measured one, and 1.1 to 2.1 for eight in ten. Such cells' Young's moduli average about 14% under the measured ones, so the speeds are probably a little low.", "longitudinal_and_transverse_speeds_km_per_s": [2.21, 1.15], "at_300_k_w_per_m_k": 0.23, "at_high_temperature_w_per_m_k": 0.23}, "thermodynamics": {"method": "Our harmonic sums over the same r²SCAN+rVV10 modes of our DFT code, at constant volume.", "known_error": "They weren't checked against measurements. They leave out anharmonicity, expansion, the glass transition and the configurational entropy.", "heat_capacity_j_per_g_k": {"100 K": 0.169, "150 K": 0.184, "200 K": 0.19, "250 K": 0.193, "300 K": 0.194, "400 K": 0.196, "500 K": 0.197, "600 K": 0.197}, "vibrational_entropy_at_300_k_j_per_k_and_mole_of_atoms": 51.0, "zero_point_energy_mev_per_atom": 16.6}, "vibrations": {"method": "Our sums over the same harmonic r²SCAN+rVV10 modes and Allen–Feldman diffusivities of our DFT code, with the cells pooled. A participation ratio is 1 where all atoms share a mode's energy equally.", "known_error": "They weren't checked against measurements. In four cells of various glasses, VASP's wavenumbers agreed within about 5 cm⁻¹ (root mean square). So small a cell describes the lowest band poorly, and overstates a localised mode's participation ratio.", "columns": ["per cent of the modes", "their mean diffusivity in mm²/s", "per cent of the conductivity at 300 K", "their mean participation ratio at Γ", "per cent of the infrared intensity at Γ, by the Born charges of cells 3 and 4"], "by_wavenumber_per_cm": {"0 to 20": [3.9, 0.465, 15.0, 0.42, 2.2], "20 to 40": [14.0, 0.252, 28.8, 0.51, 7.2], "40 to 60": [17.7, 0.171, 24.7, 0.51, 11.2], "60 to 80": [15.2, 0.12, 14.9, 0.42, 16.4], "80 to 100": [8.8, 0.069, 4.9, 0.23, 12.2], "100 to 120": [9.2, 0.054, 4.0, 0.21, 14.7], "120 to 140": [9.4, 0.046, 3.4, 0.21, 14.5], "140 to 160": [11.4, 0.034, 3.0, 0.21, 12.2], "160 to 180": [8.4, 0.018, 1.2, 0.13, 7.4], "180 to 200": [1.9, 0.003, 0.0, 0.04, 2.0]}}, "run_times": ["r²SCAN+rVV10 relaxation, perturbation theory and Allen–Feldman sums in our DFT code, 4 runs (100 atoms): 2,321 to 3,245 s each on 16 vCPUs (AMD EPYC).", "r²SCAN+rVV10 relaxation, perturbation theory with a field and Allen–Feldman sums in our DFT code, 2 runs (100 atoms): 3,174 to 3,561 s each on 16 vCPUs (AMD EPYC)."]}